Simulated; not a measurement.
{"formula": "Ti2Al0.25In0.75C", "space_group": "P6_3/mmc", "property": "random alloy", "of": {"alloy": "Ti2Al1-xInxC", "x": 0.75}, "method": {"name": "r²SCAN on a special quasirandom cell of 64 atoms, at 0 K and without the entropy of mixing", "program": "The DFT code, and icet 4.0 for the arrangement", "known_error": "We have no test on such alloys, and in our tests on six alloys of two metals, the mixing energy missed the measured or fitted one by 17 meV per atom on average, and by 48 in Cu–Au."}, "notes": ["Neither end member was found to have moments, and the cell was calculated without spin.", "The cell holds only 4 Al atoms, so it is a rough stand-in for a random alloy.", "The distances are means over each shared site's 12 nearest atoms.", "Our list of phases has no other structure of this formula, so none was compared."], "structure": {"cell": {"a": 3.112, "c": 14.042}, "sites": [["Ti", "4f", "1/3", "2/3", 0.5797], [{"Al": 0.25, "In": 0.75}, "2c", "1/3", "2/3", 0.25], ["C", "2a", 0, 0, 0]], "relaxed_in": "r²SCAN", "starting_structure": "one between the relaxed Ti2AlC and Ti2InC, both begun in the structure of Ti2AlC, which is a calculated one from the Materials Project"}, "values": {"mixing_energy_meV_per_atom": 3.6, "interaction_parameter_eV_per_shared_site": 0.078, "formation_energy_eV_per_atom": -0.79, "density_g_per_cm3": 5.66, "volume_Å3_per_atom": 14.72, "volume_above_vegards_law_percent": 0.0, "mean_nearest_neighbour_distances_Å": {"Ti–Al": 2.97, "Ti–In": 3.0, "Al–Al": 3.04, "Al–In": 3.1, "In–In": 3.13}}, "ground_state": {"method": "r²SCAN", "program": "dft", "energy_above_hull_meV_per_atom": 4}, "notes_on_the_results": {"notes": ["The mixing energy takes the end members on the cell's own k-points, and would be 3.4 meV per atom with them on their usual meshes. In our tests on small cells of metals, the k-points left errors of up to 4 meV per atom in the mixing energy.", "The structure is the supercell's average, in Ti2AlC's symmetry, and the atoms lie up to 0.07 Å from its sites. A learned potential took the relaxation's first steps, and DFT finished it.", "The formation energy is relative to ω-Ti (lower in r²SCAN than its usual form), tetragonal In, fcc Al and graphite."]}, "run_times": {"this_property": ["r²SCAN single point, 10 runs (8 atoms): from 7 s (432 k-points, light settings) to 37 s (363 k-points, spin-polarised, light settings) on 4 vCPUs, summing to 3.0 min.", "r²SCAN single point, 3 runs: from 26 s (8 atoms, 864 k-points) to 11 min (64 atoms, 108 k-points) on 16 vCPUs (AMD EPYC), summing to 12 min.", "r²SCAN relaxation, 2 runs (8 atoms, 432 k-points, 5 steps): 30 to 37 s each on 4 vCPUs.", "r²SCAN relaxation (64 atoms, 60 k-points, 5 steps): 32 min on 16 vCPUs (AMD EPYC).", "r²SCAN single point with band energies, 2 runs (8 atoms, 507 k-points, bands at 164 k-points): 8 to 15 s each on 4 vCPUs.", "The learned potential PET-MAD, first guess at the structure, which DFT may not use (8 atoms): 12 s on 4 vCPUs (AMD EPYC).", "The learned potential PET-MAD, relaxations of the shaken end members, with the choice of their supercell (64 atoms): 43 s on 4 vCPUs (AMD EPYC).", "icet and the learned potential PET-MAD, search for a special quasirandom structure, and its relaxation to start DFT from (64 atoms): 33 s on 4 vCPUs (AMD EPYC).", "Together these used 12 vCPU-hours.", "Its runs, timed or not, include those on its pure end members."]}}